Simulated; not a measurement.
{"formula": "Y5PdSb2", "space_group": "Pnma", "property": "electric field gradients and quadrupole couplings", "method": {"name": "r²SCAN+rVV10", "program": "our DFT code", "known_error": "In our tests on 74 crystals, none a known magnet or with a U, 83 quadrupole couplings lay typically 10% from the measured ones, but small ones can be far off, and in four salts with nearly degenerate d orbitals Fe's Mössbauer splittings were mostly 1.6 to 3 times too large."}, "notes": ["The gradients are for atoms at rest. Vzz is the tensor's principal value of largest size. A coupling is the size of eQVzz/h, for the isotope's tabulated quadrupole moment Q (Stone, IAEA, INDC(NDS)-0833, 2021). A site's number counts its element's sites in the structure's order.", "Spin–orbit coupling is left out, which can move the gradients at and beside Sb. In our tests it moved some heavy elements' by next to nothing, and Bi's in Bi₂Se₃ by over half.", "The gradient at Pd is what is left of large parts that cancel. In our repeats of gradients over 0.3 × 10²¹ V/m² that passed our other checks, our DFT code's and VASP's sizes differed by over a quarter at 3 of 36 sites of Pd and 12 of 55 of Pt.", "The gradients are those of the magnetic state, whose order, uneven filling of the orbitals or slight distortion can give a site a gradient or an asymmetry that the structure's symmetry forbids. Where it makes a site's atoms differ, the largest is given. An NQR line leaves out the hyperfine field of that order, which would split it."], "caution": "Some of these results are doubtful; see the notes after them.", "values": {"sites": {"Y1": {"Vzz_1e21_V_per_m2": 2.58, "asymmetry": 0.27}, "Y2": {"Vzz_1e21_V_per_m2": -4.8, "asymmetry": 0.26}, "Y3": {"Vzz_1e21_V_per_m2": -4.64, "asymmetry": 0.49}, "Y4": {"Vzz_1e21_V_per_m2": -5.72, "asymmetry": 0.93}, "Pd": {"Vzz_1e21_V_per_m2": 9.86, "asymmetry": 0.3, "isotope": "105Pd", "quadrupole_coupling_size_MHz": 157, "highest_NQR_line_MHz": 46.4}, "Sb": {"Vzz_1e21_V_per_m2": -5.67, "asymmetry": 0.86, "Vzz_axis": "at 42° to its shortest bond (to Y)", "isotope": "121Sb", "quadrupole_coupling_size_MHz": 74.5, "highest_NQR_line_MHz": 20.2}}}, "structure": {"cell": {"a": 12.232, "b": 8.841, "c": 8.01}, "sites": [["Y", "4c", 0.0002, 0.25, 0.0402], ["Y", "4c", 0.2128, 0.25, 0.3322], ["Y", "4c", 0.3039, 0.25, 0.8589], ["Y", "8d", 0.0707, 0.0432, 0.6822], ["Pd", "4c", 0.486, 0.25, 0.0804], ["Sb", "8d", 0.1738, 0.5062, 0.061]], "relaxed_in": "r²SCAN+rVV10", "starting_structure": "a guess, made by putting other elements into another crystal's structure, and relaxing or resizing it with learned potentials"}, "ground_state": {"method": "r²SCAN+rVV10", "program": "our DFT code", "energy_above_hull_meV_per_atom": 0, "magnetic_order": "ferromagnetic", "kind_of_order_is_decided_in_this_method": false}, "notes_on_the_results": {"notes": ["By Löwdin's projections, Sb's p orbital along the axis of Vzz holds 1.33 electrons, and the two across it 1.31 each on average. These counts move charge from anions to cations, so they compare only between sites with like neighbours, and to about 0.03 electron. In our tests an imbalance of under 0.2 electron followed the gradient poorly.", "At Y1, Y2, Y3, Y4 and Pd, a coarser mesh of k-points may change the gradient by up to a quarter, or by 0.04 × 10²¹ V/m² where it is small.", "Where the asymmetry is near 1, Vzz's sign and axis say little.", "The remaining notes are on the crystal's structure and ground state.", "The magnetic order is undecided, since a rougher run with opposed spins, which are slight within the atomic spheres, ended near or below parallel spins and wasn't followed up. DFT often gives a metal weak moments that the real one lacks, so this one's may not be real."]}, "run_times": {"this_property": ["Our DFT code, r²SCAN+rVV10 single point with electric field gradients, 2 runs (32 atoms, spin-polarised): 3.3 min (72 k-points) and 5.5 min (120 k-points) on 16 vCPUs (Intel Xeon).", "Our DFT code, r²SCAN+rVV10 single point (32 atoms, 96 k-points, spin-polarised): 4.8 min on 16 vCPUs (Intel Xeon).", "Together these used 3.6 vCPU-hours."]}}